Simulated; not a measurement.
{"formula": "KCd2AlF8", "space_group": "P2/m", "property": "relaxed structure and formation energy", "method": {"name": "r²SCAN", "program": "dft", "known_error": "On oxides and halides in our tests, it missed measured formation enthalpies by 0.07 eV per atom and volumes by 1% on average. Its competing phases and elements may have used any of our builds. Put on one zero, their energies agreed within 0.13 meV per atom in nine of ten, but about one magnetic run in fifty ended in another state."}, "notes": ["The hull is built from a list of measured and predicted phases of these elements, in the same method. Most of those were relaxed by a learned potential and then loosely by DFT, which in a few left the potential's cell as it was.", "A label such as F1 counts that element's sites, in the structure's order.", "The formation energy is relative to bcc K, hcp Cd, fcc Al and F₂ molecules.", "Our list of phases has no other structure of this formula, so none was compared.", "The gap of a halide in r²SCAN is typically 25 to 35% too narrow, by our tests."], "values": {"formation_energy_eV_per_atom": -2.99, "energy_above_hull_meV_per_atom": 84, "cohesive_energy_eV_per_atom": 4.12, "band_gap_eV": 4.26, "gap_is_direct": false, "least_direct_gap_eV": 4.27, "density_g_per_cm3": 4.34, "volume_Å3_per_atom": 14.13, "magnetic_order": "none", "dimensions_of_bonding": 3, "is_polar": false, "nearest_neighbours_Å": {"Al–F": 1.8, "Cd–F": 2.2, "K–F": 2.41}, "neighbours": {"K": "6 F (2 at 2.41 and 4 at 2.58 Å) [2 more F at 3.16 Å]", "Cd": "6 F (2 at 2.20, 2 at 2.22 and 2 at 2.35 Å)", "Al": "6 F (4 at 1.80 and 2 at 1.88 Å) [AlF₆ octahedron]", "F1": "2 Cd at 2.20 Å and 1 K at 2.41 Å", "F2": "1 Al at 1.88 Å and 2 Cd at 2.35 Å", "F3": "1 Al at 1.80 Å, 1 Cd at 2.22 Å (Al–F–Cd 145°) and 1 K at 2.58 Å"}, "shortest_distances_of_other_pairs_Å": {"Cd–Cd": 3.39, "K–Al": 3.52, "Cd–Al": 3.83, "K–Cd": 3.89}, "lowest_mixture_of_other_formulas": [{"formula": "CdF2", "space_group": "Fm-3m", "share_of_atoms": 0.5, "formation_energy_eV_per_atom": -2.495, "structure_is_from": "the Materials Project"}, {"formula": "KAlF4", "space_group": "P2_1/m", "share_of_atoms": 0.5, "formation_energy_eV_per_atom": -3.653, "structure_is_from": "the Materials Project"}], "energy_above_that_mixture_meV_per_atom": 84}, "structure": {"cell": {"a": 4.921, "b": 7.038, "c": 4.896, "beta": 91.15}, "sites": [["K", "1a", 0, 0, 0], ["Cd", "2l", 0.5, 0.259, 0.5], ["Al", "1b", 0, 0.5, 0], ["F", "2m", 0.2675, 0, 0.5921], ["F", "2n", 0.248, 0.5, 0.712], ["F", "4o", 0.2017, 0.3187, 0.1642]], "relaxed_in": "r²SCAN", "before_relaxation": {"source": "a calculated one from the Alexandria database", "space_group": "P2/m", "cell": {"a": 5.012, "b": 7.136, "c": 5.024, "beta": 91.9}, "sites": [["K", "1a", 0, 0, 0], ["Cd", "2l", 0.5, 0.2594, 0.5], ["Al", "1b", 0, 0.5, 0], ["F", "2m", 0.2818, 0, 0.6173], ["F", "2n", 0.2527, 0.5, 0.7214], ["F", "4o", 0.1956, 0.3188, 0.1698]]}}, "notes_on_the_results": {"notes": ["DFT reaches this structure both by itself and after a learned potential has taken the relaxation's first steps. No distortion of lower symmetry was looked for, except any that an order of spins or orbitals brings, so the crystal may be unstable against one.", "Through its 6 F, Cd shares edges with 2 Cd, and corners with 4 Al. Through its 6 F, Al shares corners with 8 Cd. That count leaves out K.", "No moments survive from a start with parallel spins.", "The band gap is indirect, from the zone-boundary point k = (0, 0.5, 0) to Γ. The least direct gap lies at Γ. Here k is in the reciprocal axes of the conventional cell."]}, "run_times": {"relaxation_and_ground_state": ["The learned potential PET-MAD, first guess at the structure, which DFT may not use (12 atoms): 12 s on 4 vCPUs (AMD EPYC).", "r²SCAN single point, 3 runs (12 atoms): from 18 s (60 k-points, spin-polarised) to 38 s (216 k-points) on 4 vCPUs (Intel Xeon), summing to 75 s.", "r²SCAN relaxation, 2 runs (12 atoms, 6 steps): 11 s (36 k-points) and 22 s (60 k-points) on 4 vCPUs (Intel Xeon).", "r²SCAN single point with band energies (12 atoms, 60 k-points, bands at 97 k-points): 5 s on 16 vCPUs (Intel Xeon).", "r²SCAN single point with band energies (12 atoms, 60 k-points, bands at 10 k-points): 12 s on 4 vCPUs (Intel Xeon).", "Together these used 10 vCPU-minutes."]}}